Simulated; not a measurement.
{"formula": "K2NpIr3O12", "space_group": "R-3m", "property": "Mössbauer parameters", "of": {"nucleus": "193Ir"}, "method": {"name": "r²SCAN", "program": "dft", "known_error": "These runs use the DFT code's usual PAW data, as the ground state did."}, "notes": ["The hyperfine field rests on the calculated magnetic order, leaves out its orbital and dipolar parts, which can be as large, and isn't given as a value. It has hardly been tested at this nucleus, and may be several times off.", "Spin–orbit coupling is left out, which can move the gradients at and beside Np and Ir. In our tests it moved some heavy elements' by next to nothing, and Bi's in Bi₂Se₃ by over half.", "The gradients are those of the magnetic state, whose order, uneven filling of the orbitals or slight distortion can give a site a gradient or an asymmetry that the structure's symmetry forbids.", "The gradient at Ir depends on how its open d shell is filled, which spin–orbit coupling, left out here, can change. In our tests on four salts of Fe with nearly degenerate d orbitals, the splittings were mostly 1.6 to 3 times too large.", "A range runs over a site's atoms, which the magnetic state makes differ.", "The line was fitted to shifts from −2.26 to +0.26 mm/s, so one outside that range may be further off.", "The remaining notes are on the crystal's structure and ground state.", "A partly filled 5f shell has several states in r²SCAN, and a calculation can end in one that is up to 0.1 eV per atom above the lowest, with another gap and another ranking of the magnetic orders.", "The ground state's moments on neptunium are the spins alone, without the orbital moments that spin–orbit coupling brings. The real moments on neptunium, and their order, may be quite different, or they may vanish.", "r²SCAN puts the filled 5f levels of neptunium too high and the empty ones too low, which can close a gap, and then makes its magnetic order unreliable.", "Without a U, r²SCAN can turn an insulating oxide or halide with moments into a metal.", "r²SCAN can give a metal moments that are too large, or that the real one lacks, and can choose the wrong order."], "caution": "The crystal's structure or ground state is in some doubt; see the notes after the results.", "values": {"sites": {"Ir": {"isomer_shift_mm_per_s": {"from": 0.16, "to": 0.29}, "quadrupole_splitting_mm_per_s": {"from": 3.28, "to": 4.92}, "Vzz_1e21_V_per_m2": {"from": 20.8, "to": 30.4}, "asymmetry": {"from": 0.36, "to": 0.54}, "contact_hyperfine_field_T": null}}}, "structure": {"cell": {"a": 7.132, "c": 18.448}, "sites": [["K", "6c", 0, 0, 0.3885], ["Np", "3a", 0, 0, 0], ["Ir", "9d", 0.5, 0, 0.5], ["O", "18h", 0.1318, 0.8682, 0.1822], ["O", "18h", 0.1377, 0.8623, 0.9374]], "relaxed_in": "r²SCAN", "starting_structure": "a calculated one from the Alexandria database"}, "ground_state": {"method": "r²SCAN", "program": "dft", "energy_above_hull_meV_per_atom": 51, "magnetic_order": "ferrimagnetic", "kind_of_order_is_decided_in_this_method": false}, "notes_on_the_results": {"notes": ["The parameters are for atoms at rest. Velocities are for the γ ray of 73 keV. The splitting has the sign of eQVzz, for the ground level's tabulated quadrupole moment Q of +751 mb (Stone, IAEA, INDC(NDS)-0833, 2021).", "At Ir the calculation gives a contact hyperfine field of −22.9 to +36.7 T, counted as positive along the crystal's net spin moment.", "By Löwdin's projections in the DFT code, Ir's d orbitals hold 6.70 electrons, and dxy + dx²−y² − (dxz + dyz)/2 − dz² is +0.26, with z along the axis of Vzz. These counts move charge from anions to cations, so they compare only between sites with like neighbours, and to about 0.03 electron. A positive imbalance makes Vzz more positive, but uneven p orbitals, which aren't counted, often outweigh it.", "The isomer shift is against Ir metal, from the density at the nucleus by a straight line that is fitted to the measured shifts of 7 sites. So few sites make the known error itself unsure, and five of them are complex ions, which we calculated in salts of our own choice.", "The remaining notes are on the crystal's structure and ground state.", "The magnetic order is undecided, since the orders that were compared may have ended in different structures or states.", "In its magnetic order, a distortion strains the crystal by up to 0.3% and shifts atoms by up to 0.04 Å, which is averaged out in the structure that is given.", "The ground state leaves out spin–orbit coupling, which is strong on Ir, and can change or remove the moments, and with them the order and any gap.", "A further run with spin–orbit coupling ended with markedly other moments than the ground state's, which may or may not be the coupling's doing."]}, "run_times": {"this_property": ["r²SCAN single point with electric field gradients (18 atoms, 9×9×9 k-mesh, spin-polarised): 70 s on 16 vCPUs (Intel Xeon).", "r²SCAN single point with electric field gradients on a coarser k-mesh as a check (18 atoms, 7×7×7 k-mesh, spin-polarised): 94 s on 16 vCPUs (Intel Xeon).", "r²SCAN single point (18 atoms, 392 k-points, spin-polarised): 2.7 min on 16 vCPUs (Intel Xeon).", "Together these used 87 vCPU-minutes."]}}